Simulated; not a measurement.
{"formula": "Na4Pt3TiO8", "space_group": "C2/m", "property": "point defect", "of": {"defect": "Pt vacancy", "site": ["Pt", "4e", 0.25, 0.25, 0]}, "method": {"name": "HSE06 supercell at one k-point, with the atoms held where r²SCAN left them after a search in PBEsol, and corrected for its size", "program": "VASP 6.6.1, with our DFT code for the band gap and the permittivities, and pydefect 0.10.1 for the correction"}, "caution": "Some of these results are doubtful; see the notes after them.", "structure": {"cell": {"a": 11.899, "b": 5.984, "c": 6.011, "beta": 114.91}, "sites": [["Na", "2a", 0, 0, 0], ["Na", "2b", 0, 0.5, 0], ["Na", "4f", 0.25, 0.25, 0.5], ["Pt", "2c", 0, 0, 0.5], ["Pt", "4e", 0.25, 0.25, 0], ["Ti", "2d", 0, 0.5, 0.5], ["O", "4i", 0.1839, 0, 0.7488], ["O", "4i", 0.3163, 0, 0.2503], ["O", "8j", 0.0395, 0.2603, 0.3245]], "relaxed_in": "r²SCAN", "starting_structure": "a calculated one from the Alexandria database"}, "values": {"host_band_gap_eV": 2.17, "stable_charges": [0, -1, -2], "further_charges_may_be_stable": true, "transition_levels": [{"charges": "0/-1", "above_valence_band_eV": null, "below_conduction_band_eV": null}, {"charges": "-1/-2", "above_valence_band_eV": 0.71, "below_conduction_band_eV": 1.45}]}, "ground_state": {"method": "r²SCAN", "program": "our DFT code", "energy_above_hull_meV_per_atom": 88, "magnetic_order": "none"}, "notes_on_the_results": {"notes": ["Charges from +2 to −2 were calculated, in a supercell of 80 atoms whose images lie 10.5 Å apart. There, at one mean-value k-point, away from Γ, VASP relaxed 16 defect structures with PBEsol, and then, with r²SCAN, the best at each charge that the defect held. A relaxation stops, often at its first step in the second functional, once it is predicted to gain under 4 meV more in the first or 8 meV in the second, and that gain is counted. One that runs out of steps may have up to 50 meV left. The size correction (after Kumagai and Oba) uses a static permittivity of 10 to 25 by axis. Of two sites it is on the one that is lowest at a charge of 0, by 2.59 eV in PBEsol. Its other charges were started only there, and on another site its levels may differ.", "VASP then ran HSE06 on three of the defect's structures and on the perfect cell, with the atoms held. Those are the states that were stable in r²SCAN or might become so, and the hybrid hasn't tested any other charge. The valence-band top is the perfect cell's highest level, moved by r²SCAN's step from its k-point to the true top, and the gap of 2.2 eV is HSE06's by our DFT code. These values leave out spin–orbit coupling, which narrows the ground state's gap by 0.02 eV.", "As the Fermi level rises through the gap, the defect's charge goes from 0 to −1, then −2. (0/−1) isn't settled: at a charge of 0, a further hole may well be held like the one before it, but this method can't show by how much. (−1/−2) lies 0.71 eV above the valence-band top and 1.45 eV below the conduction-band bottom. It isn't known whether the defect can turn positive.", "Counting from the valence-band top, the study from r²SCAN's energies, in the same gap, has (0/−1) not settled; (−1/−2) at 1.12 eV.", "At a charge of −1, with one unpaired electron and 72% of the atoms' spin on two Pt and two O, its 4 nearest O (at first 2.03 Å away) move about 0.1 Å outwards. At a charge of −2, its 4 nearest O (at first 2.03 Å away) move about 0.1 Å outwards.", "In HSE06 some of the charge is in a band at a charge of 0, so that state is left out.", "These further numbers aren't settled. A state at a charge of 0 isn't counted, since some of the charge is in a band. If it is counted, then by HSE06's own states, at 0, −1 and −2, (0/−1) lies 0.32 eV above the valence-band top. The energy of so spread a hole depends on the cell. At its one k-point, the perfect crystal's highest filled level lies 0.11 eV below the valence-band top, and the hole gains up to 0.13 eV by exchange with itself.", "The study in r²SCAN has these doubts, which the hybrid hasn't tested. Two or more of the vacancy's holes can bond the anions around it in many ways, and the search began from few of those. In our tests on cations' vacancies a wider one lowered some states by over 1 eV, and changed the stable charges of 25 of 38, mostly by adding a positive one low in the gap. So at the charges that hold that many holes the energy may be too high, and a stable charge or a level may be missing or wrong.", "The remaining notes are on the crystal's structure and ground state.", "In our tests on compounds of Rh, Ir, Pd, Pt or Au with oxygen or a halogen, so narrow a gap in r²SCAN was typically 45 to 65% narrower than HSE06's, which may itself be too wide."], "on_the_method": {"known_error": "This sort of defect wasn't checked systematically, but donors' levels deeper than 0.1 eV were 0.3 eV from measured ones on average, and anion vacancies' 0.5 eV."}}, "run_times": {"this_property": ["Our DFT code, r²SCAN single point (16 atoms, 48 k-points): 20 s on 4 vCPUs (Intel Xeon).", "Our DFT code, HSE06 single point with band energies (16 atoms, 100 k-points, bands at 1 k-point): 60 s on 16 vCPUs (AMD EPYC).", "Our DFT code, r²SCAN single point with band energies (16 atoms, 5×5×5 k-mesh, bands at 4 k-points): 26 s on 4 vCPUs (Intel Xeon).", "Our DFT code, r²SCAN DFPT Γ-point phonons, permittivity and Born charges with their ground state (16 atoms, 120 k-points, further k-points of its own for the field's response): 77 s on 16 vCPUs (AMD EPYC).", "pydefect, finite-size charge corrections, 15 runs: 1 to 2 s each on 4 vCPUs, summing to 28 s.", "Its runs, timed or not, include those on the perfect crystal, and the semilocal search for the defect's structures."]}}